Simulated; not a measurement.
{"formula": "FeCo4Ni4", "space_group": "I4/mmm", "property": "relaxed structure and formation energy", "method": {"name": "r²SCAN", "program": "dft", "known_error": "On magnetic metals in our tests, it missed measured formation enthalpies by 0.08 eV per atom and volumes by 2% on average. Its competing phases and elements may have used any of our builds. Put on one zero, their energies agreed within 0.13 meV per atom in nine of ten, but about one magnetic run in fifty ended in another state."}, "notes": ["A learned potential took the relaxation's first steps, and DFT finished it. No distortion of lower symmetry was looked for, except any that an order of spins or orbitals brings, so the crystal may be unstable against one.", "The hull is built from a list of measured and predicted phases of these elements, in the same method. Most of those were relaxed by a learned potential and then loosely by DFT, which in a few left the potential's cell as it was.", "In our tests the cohesive energies of 22 transition metals missed by 0.4 eV per atom on average, and a compound carries its elements' errors in proportion.", "The states at the Fermi level are averaged over about 0.1 eV.", "The formation energy is relative to ferromagnetic bcc Fe, ferromagnetic fcc Co (lower in r²SCAN than its usual form) and ferromagnetic fcc Ni.", "Our list of phases has no other structure of this formula, so none was compared.", "r²SCAN puts the magnetic metals Cr, Fe and Co too low in energy beside many of their compounds, so one that has been made can seem unstable, most of all where that element is among its competing phases. In our tests, the formation energies of CoSb, Co₂P, Zr₂Co, HfCo₂, FeGe, FeSi and Cr₃Si lay about 0.1 to 0.2 eV per atom above measured ones, but those of Pt's alloys with Cr or Fe (CrPt₃, FePt, FePt₃ and Fe₃Pt) lay about as far below.", "r²SCAN can give a metal moments that are too large, or that the real one lacks, and can choose the wrong order."], "structure": {"cell": {"a": 7.382, "c": 3.543}, "sites": [["Fe", "2a", 0, 0, 0], ["Co", "8h", 0.3311, 0.3311, 0], ["Ni", "8i", 0.3342, 0, 0]], "relaxed_in": "r²SCAN", "before_relaxation": {"source": "a calculated one from the Alexandria database", "space_group": "I4/mmm", "cell": {"a": 7.495, "c": 3.514}, "sites": [["Fe", "2a", 0, 0, 0], ["Co", "8h", 0.3319, 0.3319, 0], ["Ni", "8i", 0.3321, 0, 0]]}}, "values": {"formation_energy_eV_per_atom": -0.018, "energy_above_hull_meV_per_atom": 51, "cohesive_energy_eV_per_atom": 4.7, "band_gap_eV": 0.0, "states_at_fermi_level_per_eV_per_atom": 0.96, "unenhanced_sommerfeld_coefficient_mJ_per_K2_per_mol_of_atoms": 2.26, "density_g_per_cm3": 9.05, "volume_Å3_per_atom": 10.73, "magnetic_order": "ferromagnetic", "kind_of_order_is_decided_in_this_method": true, "net_moment_μB_per_formula_unit": 12.77, "dimensions_of_bonding": 3, "is_polar": false, "nearest_neighbours_Å": {"Co–Ni": 2.44, "Fe–Ni": 2.47}, "neighbours": {"Fe": "4 Ni at 2.47 Å and 8 Co at 2.50 Å [cuboctahedron]", "Co": "6 Ni (2 at 2.44 and 4 at 2.49 Å), 4 Co (2 at 2.45 and 2 at 2.49 Å) and 2 Fe at 2.50 Å [cuboctahedron]", "Ni": "6 Co (2 at 2.44 and 4 at 2.49 Å), 5 Ni (1 at 2.45 and 4 at 2.48 Å) and 1 Fe at 2.47 Å [cuboctahedron]"}, "shortest_distances_of_other_pairs_Å": {"Fe–Fe": 3.54}, "lowest_mixture_of_other_formulas": [{"formula": "Co3Ni", "space_group": "P6_3/mmc", "share_of_atoms": 0.578, "formation_energy_eV_per_atom": -0.021, "structure_is_from": "the Materials Project"}, {"formula": "FeNi3", "space_group": "Pm-3m", "share_of_atoms": 0.4, "formation_energy_eV_per_atom": -0.13, "structure_is_from": "the Materials Project"}, {"formula": "FeCo", "space_group": "Pm-3m", "share_of_atoms": 0.022, "formation_energy_eV_per_atom": -0.219, "structure_is_from": "the Materials Project"}], "energy_above_that_mixture_meV_per_atom": 51}, "notes_on_the_results": {"notes": ["The relaxed crystal is itself among the listed phases, one from Alexandria."]}, "run_times": {"relaxation_and_ground_state": ["The learned potential PET-OMat, first guess at the structure, which DFT may not use (9 atoms): 9 s on 4 vCPUs (Intel Xeon).", "r²SCAN single point, 10 runs: from 7 s (9 atoms, 648 k-points, light settings) to 60 s (36 atoms, 160 k-points, spin-polarised, light settings) on 4 vCPUs, summing to 4.4 min.", "r²SCAN single point, 5 runs (18 atoms, 324 k-points, spin-polarised, light settings): 7 to 50 s each on 16 vCPUs, summing to 2.1 min.", "r²SCAN relaxation (9 atoms, 375 k-points, spin-polarised, 6 steps): 42 s on 4 vCPUs (Intel Xeon Platinum 8175M).", "r²SCAN relaxation, 3 runs (spin-polarised): from 16 s (18 atoms, 192 k-points, 6 steps) to 39 s (36 atoms, 96 k-points, 7 steps) on 16 vCPUs, summing to 93 s.", "r²SCAN relaxation (18 atoms, 192 k-points, spin-polarised, 2 steps): 4 s on one H100 GPU.", "r²SCAN single point (9 atoms, 648 k-points, spin-polarised, light settings): 42 s on 4 vCPUs (AMD EPYC 9R45).", "r²SCAN single point with band energies (9 atoms, 1,029 k-points, bands at 229 k-points, spin-polarised): 42 s on 4 vCPUs (Intel Xeon 6975P-C).", "Together these used 85 vCPU-minutes and 4 s of an H100."]}}